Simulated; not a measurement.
{"formula": "Y5Cr2C7", "space_group": "Cmmm", "property": "plasma frequency and Fermi velocity", "method": {"name": "r²SCAN", "program": "The DFT code and BoltzTraP2 26.3.1", "known_error": "In our tests on 28 metals, its plasma frequencies missed the measured ones by 13% in the median and were mostly too high, most of all in the magnets Fe and FeSn, at 1.7 and 2.6 times the measured."}, "notes": ["BoltzTraP2 interpolated the bands from 1660 irreducible k-points. The sums over the Fermi surface are at 300 K, without spin–orbit coupling. The plasma frequency is Drude's, unscreened. All electrons are taken to have one mean free path λ, which isn't calculated. Correlations that make electrons heavier are left out.", "These are the figures of the magnetic order that is given, and can change much with that order.", "The remaining notes are on the crystal's structure and ground state.", "r²SCAN puts the magnetic metals Cr, Fe and Co too low in energy beside many of their compounds, so one that has been made can seem unstable, most of all where that element is among its competing phases.", "r²SCAN can give a metal moments that are too large, or that the real one lacks, and can choose the wrong order."], "values": {"plasma_frequency_eV": 2.34, "rms_fermi_velocity_1e5_m_per_s": 3.18, "resistivity_times_mean_free_path_1e-16_ohm_m2": 31.6, "lowest_plasma_frequency_eV": 0.51, "highest_plasma_frequency_eV": 3.16, "resistivity_times_mean_free_path_along_best_axis_1e-16_ohm_m2": 18.5, "resistivity_times_mean_free_path_along_worst_axis_1e-16_ohm_m2": 610}, "structure": {"cell": {"a": 7.823, "b": 14.47, "c": 3.492}, "sites": [["Y", "2a", 0, 0, 0], ["Y", "8q", 0.2047, 0.3685, 0.5], ["Cr", "4i", 0, 0.2094, 0], ["C", "2b", 0.5, 0, 0], ["C", "4e", 0.25, 0.25, 0], ["C", "4g", 0.3278, 0, 0], ["C", "4j", 0, 0.1298, 0.5]], "relaxed_in": "r²SCAN", "starting_structure": "a guess, made by putting other elements into a structure that a learned potential had relaxed, and scaling its cell"}, "ground_state": {"method": "r²SCAN", "program": "dft", "energy_above_hull_meV_per_atom": 50, "magnetic_order": "antiferromagnetic"}, "notes_on_the_results": {"notes": ["The plasma frequency is 3.16 eV along a, 2.48 along c and 0.51 along b, with a root mean square of 2.34. On their own k-mesh, these sums have 0.29 states per eV and atom at the Fermi level.", "The resistivity times λ is 18.5 × 10⁻¹⁶ Ω m² along a, 25.5 along c and 610 along b, with a harmonic mean of 31.6."]}, "run_times": {"this_property": ["r²SCAN single point with band energies, 13 runs (28 atoms, 220 k-points, spin-polarised): from 41 s (bands at 48 k-points) to 1.7 min (bands at 320 k-points) on 16 vCPUs (AMD EPYC), summing to 18 min.", "BoltzTraP2, band interpolation and Boltzmann transport, 5 runs (28 atoms, 20 bands): from 3 s (48 irreducible k-points) to 18 s (1,660 irreducible k-points) on 4 vCPUs (Intel Xeon), summing to 33 s.", "Together these used 4.7 vCPU-hours."]}}